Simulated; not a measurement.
{"formula": "LiZnNiF6", "space_group": "P4_2nm", "property": "magnetic ground state among collinear orders", "method": {"name": "r²SCAN+U (U = 2.4 eV on Ni)", "program": "dft", "known_error": "On oxides and halides with a U in our tests, it told rightly whether a magnet has a net moment or is an antiferromagnet in 158 of 184, missed measured ordered moments by 0.3 μB on average, and gave an order to 10 of 11 that really have none. Its competing phases and elements may have used any of our builds. Put on one zero, their energies agreed within 0.13 meV per atom in nine of ten, but about one magnetic run in fifty ended in another state."}, "notes": ["The moments are spins alone, and a site's is that within a sphere whose radius is about 0.4 of its atom's shortest bond.", "A label such as F1 counts that element's sites, in the structure's order.", "In our tests on five chlorides and bromides, the gap in r²SCAN with a U was up to 1.5 eV too narrow. We have tested no fluoride, whose gap may be several eV too narrow."], "caution": "Some of these results are doubtful; see the notes after them.", "structure": {"cell": {"a": 4.53, "c": 9.17}, "sites": [["Li", "2a", 0, 0, 0], ["Zn", "2a", 0, 0, 0.3419], ["Ni", "2a", 0, 0, 0.6722], ["F", "4c", 0.1972, 0.1972, 0.5144], ["F", "4c", 0.1958, 0.1958, 0.8307], ["F", "4c", 0.2192, 0.2192, 0.1734]], "relaxed_in": "r²SCAN+U (U = 2.4 eV on Ni)", "starting_structure": "a calculated one from the Alexandria database"}, "values": {"magnetic_order": "ferromagnetic", "kind_of_order_is_decided_in_this_method": false, "net_moment_μB_per_formula_unit": 1.0, "magnetisation_T": 0.12, "site_moments_μB": {"Ni": 0.95, "F1": 0.03, "F3": -0.05}, "list_of_orders": [{"order": "parallel spins", "energy_meV_per_magnetic_atom": 0}, {"order": "spins opposed in none of the Ni–Ni pairs at 4.53 Å and half at 5.59 Å", "energy_meV_per_magnetic_atom": 0.0}, {"order": "spins opposed in none of the Ni–Ni pairs at 4.53 Å and all at 5.59 Å", "energy_meV_per_magnetic_atom": 0.1}, {"order": "spins opposed in all of the Ni–Ni pairs at 4.53 Å and half at 5.59 Å", "energy_meV_per_magnetic_atom": 0.5}]}, "ground_state": {"method": "r²SCAN+U", "program": "dft", "energy_above_hull_meV_per_atom": 17}, "notes_on_the_results": {"notes": ["By their coarse meshes of k-points, the list's energies can be several meV off.", "The lowest orders that were compared lie within 1 meV per magnetic atom of each other, so in this method the crystal would order only below about 10 K, if at all, unless other pairs of spins couple more strongly.", "The magnetic order is undecided, since the lowest states are too close to rank with confidence. One of them has opposed spins and no net moment, and the values are for another.", "This is the lowest state found from eight collinear starts. The list's distances and energies, per Ni, are from rougher runs with fewer k-points, on the structure relaxed from parallel spins. With the full k-points, and relaxed only where that promised a gain, the best other state of short period (spins opposed in none of the pairs at 4.53 Å and all at 5.59 Å) lies 0.1 meV per Ni higher. An order that turns over less often, as with two layers up and two down, or unevenly, as with one spin in four, lies closer to parallel spins, at 0.0 meV per Ni with the full k-points, but isn't counted as the best other state. In the rougher runs, an opposed order at +0.8 meV per Ni has a gap in r²SCAN+U that is 0.33 eV wider than parallel spins'. The list leaves out further states, from +0.8 up.", "The electrons with a U may settle in several states, and this is the lowest that a search found in this cell. With parallel spins, the high-spin state, with moments of up to 2.2 μB, lies 4 meV per atom higher."]}}